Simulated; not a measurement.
{"series": "Cl in place of the X (X is the site's own atom), at the dangling bond that H194 leaves in a stack of amorphous HfO₂ on monolayer MoS₂, and in stacks of the same bonding, by the sheet's metal", "what_changes": "the sheet's metal", "about": "These values are gathered from the members' own records, and the series may have further members that aren't given here. A pair of members is compared in the methods that have both. The methods disagree on it if two put it in opposite orders, each by more than any stated margin, and it's otherwise too close to tell if one is within that margin. Signs are counted likewise. A percentage is null where the mean size is within the margin. Agreement between methods doesn't show that they're right.", "quantities": [{"quantity": "the energy that passivation takes up, in eV, with atoms exchanged with their elements and the Fermi level at mid-gap in the material that each member names", "methods_and_checks": [{"for": ["Mo: a dangling bond on O, backed by one Hf, with monolayer MoS₂"], "about": "Plane-wave PAW DFT, with waves that fade out about a cutoff of 510 eV and end at 561, the one k-point (¼, ¼, ¼) and 0.01 eV of Gaussian smearing. The meta-GGA r²SCAN and the screened hybrid HSE06 each relaxed all the atoms, at a fixed lattice. In this stack r²SCAN has rVV10 and HSE06 has D3(BJ), and the others have no dispersion. In the model that corrects for periodic images, the sheet has its bulk crystal's permittivities over one layer's spacing, and a further 0.6 Å of vacuum, with smoothed edges, parts it from the insulator on each side. That width was fitted to the far atoms' potentials in 58 charged states of such stacks with glasses, and in five with h-BN. The learned potential PET-MAD proposed the forms. Each defect is in its lowest held charge, and a group such as OH is whole unless a note says otherwise. A layer's band edges are calculated apart, in the same functional on a k-mesh, and lined up by the potential at its inner atoms. They are the bulk material's, and lack a thin layer's confinement, though a monolayer's are those of the lone sheet. A crystal's have r²SCAN's shift from spin–orbit coupling, which nothing else has, and a glass's lie in the tails of its bands. Against 10 measured activation energies of H₂'s reaction with dangling bonds and of the H's loss, with zero-point terms, HSE06 was 0.35 eV off on average (16% of their size). That missed our marks, but beat predicting no change between like cases. The others' mean misses were: HISS 0.36 eV (17%), r²SCAN 0.39 eV (18%). At the Si and Ge of a channel, its barriers counted from H₂ in the gas were on average 0.33 eV too low (21%), and its energies to free an H atom 0.48 eV too high (18%). Some of the measured barriers count from H₂ dissolved in the oxide, which could move that first error by 0.1 eV (6%) either way. Those are all in Si, SiGe, SiC or SiO₂, and no other material's, passivant's or step's energy was checked. r²SCAN's anharmonic X–H stretches were on average 2.6% from 12 measured ones, some of them on free surfaces. That failed our check, as it did no better between like cases than predicting no change. Against 10 measured levels of dangling bonds at Si and SiC under SiO₂, HSE06 was 0.58 eV off on average (28% of the gap). That failed our check, as it did no better between like cases than predicting no change. On Si its +1/0 levels were on average 0.31 eV too low (28%), and its 0/−1 levels 0.13 eV too high (12%). On SiC those of a C adatom over a second-layer C, which may not be the measured centre, were 2.01 eV too high (62%). Against 46 measured levels of main-group defects in bulk crystals, placed in the middle of such stacks' channels, HSE06 gave a value for 43, and was 0.13 eV off on average (7% of the gap). That missed our marks, but beat predicting no change between like cases. Against 24 measured levels of transition metals placed likewise, HSE06 was 0.18 eV off on average (13% of the gap). That passed our check. Against 9 measured levels in insulators, which are less surely assigned, HSE06 gave a value for 7, and was 0.54 eV off on average (8% of the insulator's calculated gap), mostly too low. That missed our marks, but beat predicting no change between like cases. Against 36 measured valence offsets at insulators, HSE06 was 0.73 eV off on average (36% of their size), mostly too low. That missed our marks, but beat predicting no change between like cases. HSE06's isotropic hyperfine couplings were a median of 22% from 9 measured ones. That missed our marks, but beat predicting no change between like cases."}, {"for": ["W: a dangling bond on O, backed by one Hf, with monolayer WS₂"], "about": "Plane-wave PAW DFT, with waves that fade out about a cutoff of 510 eV and end at 561, the one k-point (¼, ¼, ¼) and 0.01 eV of Gaussian smearing. The meta-GGA r²SCAN and the screened hybrid HSE06 each relaxed all the atoms, at a fixed lattice. In this stack r²SCAN has rVV10 and HSE06 has D3(BJ), and the others have no dispersion. In the model that corrects for periodic images, the sheet has its bulk crystal's permittivities over one layer's spacing, and a further 0.6 Å of vacuum, with smoothed edges, parts it from the insulator on each side. That width was fitted to the far atoms' potentials in 58 charged states of such stacks with glasses, and in five with h-BN. The learned potential PET-MAD proposed the forms. Each defect is in its lowest held charge, and a group such as OH is whole unless a note says otherwise. A layer's band edges are calculated apart, in the same functional on a k-mesh, and lined up by the potential at its inner atoms. They are the bulk material's, and lack a thin layer's confinement, though a monolayer's are those of the lone sheet. A crystal's have r²SCAN's shift from spin–orbit coupling, which nothing else has, and a glass's lie in the tails of its bands. Against 10 measured activation energies of H₂'s reaction with dangling bonds and of the H's loss, with zero-point terms, HSE06 was 0.35 eV off on average (16% of their size). That missed our marks, but beat predicting no change between like cases. The others' mean misses were: HISS 0.36 eV (17%), r²SCAN 0.39 eV (18%). At the Si and Ge of a channel, its barriers counted from H₂ in the gas were on average 0.33 eV too low (21%), and its energies to free an H atom 0.48 eV too high (18%). Some of the measured barriers count from H₂ dissolved in the oxide, which could move that first error by 0.1 eV (6%) either way. Those are all in Si, SiGe, SiC or SiO₂, and no other material's, passivant's or step's energy was checked. r²SCAN's anharmonic X–H stretches were on average 2.6% from 12 measured ones, some of them on free surfaces. That failed our check, as it did no better between like cases than predicting no change. Against 10 measured levels of dangling bonds at Si and SiC under SiO₂, HSE06 was 0.58 eV off on average (28% of the gap). That failed our check, as it did no better between like cases than predicting no change. On Si its +1/0 levels were on average 0.31 eV too low (28%), and its 0/−1 levels 0.13 eV too high (12%). On SiC those of a C adatom over a second-layer C, which may not be the measured centre, were 2.01 eV too high (62%). Against 46 measured levels of main-group defects in bulk crystals, placed in the middle of such stacks' channels, HSE06 gave a value for 43, and was 0.13 eV off on average (7% of the gap). That missed our marks, but beat predicting no change between like cases. Against 24 measured levels of transition metals placed likewise, HSE06 was 0.18 eV off on average (13% of the gap). That passed our check. Against 9 measured levels in insulators, which are less surely assigned, HSE06 gave a value for 7, and was 0.54 eV off on average (8% of the insulator's calculated gap), mostly too low. That missed our marks, but beat predicting no change between like cases. Against 36 measured valence offsets at insulators, HSE06 was 0.73 eV off on average (36% of their size), mostly too low. That missed our marks, but beat predicting no change between like cases. HSE06's isotropic hyperfine couplings were a median of 22% from 9 measured ones. That missed our marks, but beat predicting no change between like cases."}], "members": [{"member": "Mo: a dangling bond on O, backed by one Hf, with monolayer MoS₂", "note": "At mid-gap HSE06 has the charge −1 when bare, and 0 with the passivant.", "HSE06": -1.48, "HISS": -1.29, "r²SCAN": -1.0}, {"member": "W: a dangling bond on O, backed by one Hf, with monolayer WS₂", "note": "At mid-gap HSE06 has the charge −1 when bare, and 0 with the passivant.", "HSE06": -1.07, "HISS": -0.81, "r²SCAN": -0.64}], "agreement": {"margin": 0.05, "all methods": {"on_each_member's_sign": {"agree": 2, "disagree": 0}, "on_each_pair's_order": {"agree": 1, "disagree": 0}}, "HISS against HSE06": {"on_each_member's_sign": {"agree": 2, "disagree": 0}, "on_each_pair's_order": {"agree": 1, "disagree": 0}, "mean_difference": 0.225, "mean_absolute_difference_as_percent_of_the_mean_size": 17.6, "mean_absolute_difference_in_changes_between_members_as_percent_of_their_mean_size": 17.1}, "r²SCAN against HSE06": {"on_each_member's_sign": {"agree": 2, "disagree": 0}, "on_each_pair's_order": {"agree": 1, "disagree": 0}, "mean_difference": 0.455, "mean_absolute_difference_as_percent_of_the_mean_size": 35.7, "mean_absolute_difference_in_changes_between_members_as_percent_of_their_mean_size": 12.2}}}]}